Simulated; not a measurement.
{"formula": "Y2ZnGa8", "space_group": "P4/mmm", "property": "optical response and colour of a metal", "method": {"name": "r²SCAN", "program": "dft", "known_error": "In our tests on 21 metals, its reflectance near 633 nm missed the measured one by 4 percentage points in the median, but by 19 to 28 in copper, TiN and AuAl₂, and in an earlier test by 38 in VN."}, "notes": ["The spectrum is that of independent particles, without local fields or spin–orbit coupling. The free electrons' damping isn't calculated, but taken as 0.1 eV. The transitions between bands are smeared by 0.1 eV, and their lifetimes, which would smooth peaks and dips, are left out.", "A reflectance is a flat surface's at normal incidence, and the colour is that of its mirror reflection in daylight. They and ε are means over polarisations. The film is free-standing and has that mean ε, and the sunlight is AM1.5G. The sphere is far smaller than the wavelength, and a value for a range is a mean over photon energy.", "The lowest plasmon is taken as the first energy at which ε₁ rises through zero with an ε₂ under 2, or under 5 if that zero is sharp. The strongest peak of energy loss can lie far higher. Over 8 eV ε₁ often grazes zero, so the plasmon can be many eV wide, and another zero could have counted. Its energy hasn't been tested against measurement."], "values": {"unscreened_plasma_energy_of_free_electrons_eV": 5.77, "least_unscreened_plasma_energy_over_polarisations_eV": 5.03, "polarisation_of_plasmon_and_onset": "across c", "lowest_plasmon_eV": 14.0, "interband_onset_eV": null, "reflectance_percent": {"450 nm": 71, "550 nm": 74, "633 nm": 72, "650 nm": 71}, "permittivity_at_633_nm": {"ε1": -17, "ε2": 33}, "interband_ε2": {"0.5 eV": 146, "0.75 eV": 70, "1 eV": 54, "1.25 eV": 45, "1.5 eV": 37, "2 eV": 32, "3 eV": 14, "5 eV": 6.8}, "plasmonic_quality_−ε1/ε2_at_633_nm": 0.52, "colour_CIELAB": {"L*": 89, "a*": -1, "b*": 2, "C*": 2}, "sunlight_absorbed_by_an_opaque_piece_percent": 25, "daylight_through_a_10_nm_film_percent": 13, "width_of_hyperbolic_range_eV": 0.0, "absorption_of_a_small_sphere_in_water_um2_per_um3": {"400 to 700 nm": 9.9, "700 to 1350 nm": 2.8}, "mean_interband_ε2_from_800_to_2500_nm": 62}, "structure": {"cell": {"a": 4.373, "c": 10.918}, "sites": [["Y", "2g", 0, 0, 0.311], ["Zn", "1a", 0, 0, 0], ["Ga", "2e", 0, 0.5, 0.5], ["Ga", "2h", 0.5, 0.5, 0.3026], ["Ga", "4i", 0, 0.5, 0.125]], "relaxed_in": "r²SCAN", "starting_structure": "a calculated one from the Alexandria database"}, "ground_state": {"method": "r²SCAN", "program": "dft", "energy_above_hull_meV_per_atom": 88, "magnetic_order": "none"}, "notes_on_the_results": {"notes": ["The free electrons' plasma energy is 5.77 eV (6.1 across c and 5.0 along c). The plasmon is given for light polarised across c, where the crystal conducts best. With the transitions between bands, the lowest plasmon lies at 14.00 eV, where that polarisation's ε₁ rises through zero and ε₂, with the free electrons' part, is 0.21.", "For light polarised across c, the ε₂ of the transitions between bands is already over 1 at 0.3 eV, the lowest energy that is looked at, so no onset is given. A clear window, in which it stays under 1 just above the plasmon, is looked for only where the plasmon lies under 5 eV.", "At 633 nm, depending on the polarisation, it reflects 73% across c and 69% along c, a contrast of 3 points by the unrounded values.", "The absorption of a small sphere of it in water has no strong, clear peak between 0.5 and 5 eV, but rises to 72 μm² per μm³ by 5 eV. The sphere's plasmon needs ε₁ near −3.5 and a small ε₂."]}, "run_times": {"this_property": ["r²SCAN single point with independent-particle optics (11 atoms, 294 k-points, 147-point k-mesh for the optics, 141 bands, k·p interpolation between the k-points): 76 s on 4 vCPUs (AMD EPYC)."]}}